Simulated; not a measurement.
{"formula": "MnNi2Al5", "space_group": "I4/mmm", "property": "magnetic moments under pressure", "method": {"name": "r²SCAN, from cells of slightly less and more volume with the shape and atoms relaxed, at 0 K", "program": "dft", "known_error": "In our tests of r²SCAN on three strongly magnetic metals, the net moment's fall with pressure was within 12% of the measured one in two of them, but three times too small in YFe₂, and in 29 crystals whose d ln m/d ln V was 1 or more, another meta-GGA found no magnetic order in half, and typically differed by a factor of two in the rest."}, "notes": ["The remaining notes are on the crystal's structure and ground state.", "r²SCAN can give a metal moments that are too large, or that the real one lacks, and can choose the wrong order."], "structure": {"cell": {"a": 3.865, "c": 14.099}, "sites": [["Mn", "2a", 0, 0, 0], ["Ni", "4e", 0, 0, 0.2474], ["Al", "2b", 0, 0, 0.5], ["Al", "8g", 0, 0.5, 0.14]], "relaxed_in": "r²SCAN", "starting_structure": "a calculated one from the Alexandria database"}, "values": {"log_moment_slope_with_log_volume": 1.62, "hydrostatic_bulk_modulus_GPa": 127}, "ground_state": {"method": "r²SCAN", "program": "dft", "energy_above_hull_meV_per_atom": 56, "magnetic_order": "ferromagnetic"}, "notes_on_the_results": {"notes": ["With 2% less and more volume (steps of 0.02 in ln V), and the shape and atoms relaxed, in the same magnetic order, the pressure changes by +2.66 and −2.44 GPa, which is a bulk modulus of 127 GPa. Each 1% of volume changes a by 0.32% and c by 0.36%.", "The integral of the spin density's size, which is 0.49 μB per atom, changes by −3.25% when squeezed and by +3.23% when stretched, so d ln m/d ln V is 1.62. The net moment changes by −0.028 and +0.021 μB per formula unit."]}, "run_times": {"this_property": ["r²SCAN relaxation in a fixed cell, 7 runs (8 atoms, 972 k-points, spin-polarised): from 7 s to 23 s (both of those: 3 steps) on 16 vCPUs, summing to 1.7 min."]}}